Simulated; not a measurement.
{"material": "amorphous Ge₃₉Sb₂₃S₃₈", "nominal_atomic_percent": {"Ge": 39.0, "S": 38.0, "Sb": 23.0}, "how_its_cells_were_made": "A learned potential (a NEP) cooled 6 melts of about 100 atoms (starting temperature 1200 K) at 0.7 K/ps, under 0.3 GPa, and another, PET-MAD, annealed them. VASP, in r²SCAN+rVV10 without spin, then relaxed each glass's atoms and volume at 0 K. The melts were cooled under a load, which was chosen to bring six trial glasses near their measured densities. So fast a quench leaves more disorder than a real glass has, and the composition may really crystallise or unmix.", "cell": "Number 3 of 6. One cell's values scatter about the glass's.", "atoms_in_the_cell": {"Ge": 38, "S": 37, "Sb": 22}, "structure": {"method": "A learned potential's quench, last relaxed in r²SCAN+rVV10 by our DFT code.", "cubic_cell_side_angstrom": 13.601, "positions_angstrom": {"Ge": [[11.49, 0.65, 8.24], [12.35, 7.3, 0.09], [0.53, 13.2, 12.71], [8.91, 4.1, 4.43], [6.11, 11.22, 6.25], [1.06, 10.51, 1.32], [5.98, 9.92, 9.88], [12.22, 11.0, 7.22], [3.36, 4.55, 2.47], [5.62, 8.84, 6.75], [12.37, 1.05, 10.42], [11.97, 4.54, 10.03], [10.38, 3.88, 12.0], [10.15, 8.4, 11.09], [12.42, 7.69, 8.77], [1.14, 7.31, 2.83], [1.72, 4.92, 8.31], [12.43, 8.04, 5.18], [13.23, 13.4, 3.79], [11.43, 4.07, 7.46], [3.96, 12.0, 5.39], [13.22, 2.93, 6.14], [6.48, 3.58, 12.53], [4.83, 5.41, 9.07], [7.43, 3.19, 1.21], [5.33, 3.03, 2.53], [5.16, 13.19, 1.99], [5.44, 8.67, 0.19], [7.56, 10.67, 11.63], [6.39, 7.44, 4.83], [12.1, 10.79, 1.46], [11.29, 6.78, 3.36], [0.31, 12.52, 6.11], [1.7, 1.94, 1.29], [3.93, 0.32, 11.38], [6.06, 1.63, 11.03], [4.77, 5.33, 12.93], [3.95, 13.34, 8.92]], "S": [[10.74, 11.84, 13.57], [13.28, 6.37, 10.38], [10.24, 7.38, 9.05], [7.94, 11.77, 5.09], [2.81, 4.64, 0.29], [13.59, 2.96, 10.12], [0.71, 8.98, 4.3], [1.68, 11.18, 12.82], [3.64, 6.01, 7.21], [1.33, 13.3, 2.4], [13.2, 6.73, 6.91], [3.63, 0.59, 5.05], [10.48, 12.37, 7.69], [0.03, 0.87, 7.3], [6.01, 6.45, 0.79], [11.15, 8.6, 1.75], [3.53, 3.55, 9.59], [11.04, 9.58, 6.0], [3.2, 6.61, 3.4], [13.14, 9.81, 8.95], [10.91, 4.12, 0.61], [11.53, 12.01, 3.34], [2.1, 1.29, 12.01], [7.53, 9.82, 0.11], [6.88, 8.33, 8.54], [1.92, 3.11, 3.31], [1.61, 3.82, 6.23], [8.67, 7.2, 12.3], [10.07, 2.23, 7.56], [13.28, 5.67, 2.91], [10.32, 5.27, 5.85], [13.46, 12.75, 10.52], [1.05, 8.15, 0.72], [8.56, 8.0, 4.59], [9.47, 10.44, 10.51], [4.18, 1.53, 1.1], [12.02, 9.0, 12.1]], "Sb": [[3.02, 8.59, 7.47], [9.02, 5.25, 1.93], [6.34, 4.71, 5.14], [3.43, 6.59, 10.98], [5.65, 9.21, 2.86], [11.11, 0.57, 0.66], [6.86, 1.97, 8.44], [4.84, 12.03, 13.04], [8.21, 5.07, 11.09], [7.24, 4.86, 8.0], [3.44, 9.34, 10.29], [12.2, 2.3, 3.73], [3.51, 11.13, 2.94], [10.1, 1.28, 11.69], [5.92, 1.18, 4.36], [8.37, 10.12, 3.32], [8.43, 0.75, 1.76], [7.35, 13.24, 12.38], [6.41, 12.29, 8.64], [4.11, 2.11, 7.58], [2.45, 11.62, 7.51], [9.49, 1.44, 4.49]]}}, "density": {"method": "The volume that VASP's r²SCAN+rVV10 gave after the learned potential's quench.", "known_error": "It was about 4% under the measured density in 32 chalcogenide glasses and films.", "g_per_cm3": 4.37}, "thermal_conductivity": {"method": "Calculated by the harmonic theory of Allen and Feldman, in r²SCAN+rVV10 without spin, by our plane-wave PAW DFT code. That relaxed the cell's atoms again at its volume, to 0.003 eV/Å, and found its force constants by perturbation theory, at 300 eV and Γ. They were interpolated to 4×4×4 wavevectors. The long-ranged forces of the Born charges are left out in this cell, where the filled and empty levels at that k-point, which may be a defect's, lie within 0.5 eV, and the levels there are smeared by 0.05 eV. A mode's diffusivity sums its couplings to the others by the heat flux, and we gave that sum's delta function a Gaussian's standard deviation of 0.51 meV, which is four spacings of the lower half of the modes. The modes have Bose–Einstein statistics, and the structure is frozen at every temperature. Anharmonicity, the long free paths of sound waves, any electrons' heat and a film's interfaces are left out.", "known_error": "It usually reads low, and it failed its check on changes. For about 35 chalcogenide glasses and films at room temperature, it gave a median of about 0.75 of the measured value, and 0.6 to 1.15 for eight in ten. Most bulk selenides read about 0.7, as did Ge₂Sb₂Te₅, the best-measured film, while one laboratory's films and two Te-rich glasses mostly read high. It followed the changes among bulk Ge–Ga–Se glasses, but among like tellurides it did worse than assuming none. Other temperatures are unchecked, and many such glasses soften or crystallise below 600 K.", "at_300_k_w_per_m_k": 0.211, "along_x_y_and_z_at_300_k_w_per_m_k": [0.166, 0.24, 0.227], "by_temperature_w_per_m_k": {"100 K": 0.185, "150 K": 0.199, "200 K": 0.206, "250 K": 0.209, "300 K": 0.211, "400 K": 0.213, "500 K": 0.214, "600 K": 0.214}}, "run_times": ["r²SCAN+rVV10 relaxation, perturbation theory and Allen–Feldman sums in our DFT code (97 atoms): 507 s on 16 vCPUs (AMD EPYC)."]}